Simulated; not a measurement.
{"material": "amorphous Al₂SiO₅", "defect": "interstitial H", "method": "These results are calculated by density functional theory, in the hybrid HSE06 unless a key names another functional. The film is modelled by 6 periodic cells, with no surface, which were chosen from 8 for a low energy, a wide gap and few dangling bonds. First the learned potential PET-MAD-S 1.6 quenched them from the melt at about 70 K/ps, with springs to keep hot anions from pairing. r²SCAN then aged each by keeping whichever of over 100 local disturbances lowered it, and r²SCAN+rVV10 relaxed it to zero stress. Plain r²SCAN then relaxed its atoms once more. Each site is a random hollow of a cell. The film only relaxes about the defect, and isn't melted or annealed with it, so an impurity that was there during growth may be bonded otherwise. The search can move the defect by a bond or more, and to another place at each charge. Our plane-wave PAW DFT code relaxed each charge at fixed volume and spin, first in r²SCAN (500 eV) from distorted starts and from the neighbouring charges' structures, and then in HSE06 (450 eV) from the best of those, at the k-point (¼, ¼, ¼), with Γ too for the band edges. Spin–orbit coupling and zero-point motion are left out. Charged cells have Kumagai and Oba's correction, and vertical levels that of Gake et al., both in our own code, with the film's dielectric constants from perturbation theory in r²SCAN, at Γ in one to three of its cells.", "known_error": "In our tests, mostly on vacancies, H and main-group guests in oxides and nitrides, a site's thermodynamic level in HSE06 moved by 0.05 eV in VASP at the same structures (root mean square), by 0.2 in a cell four times as large, and by 0.2 with 60% more starts, which moved a mean of six sites by 0.1. Most hardly moved, and a few by 1 eV or more. Those starts moved HSE06's vertical levels by 0.4 eV, and formation energies in both HSE06 and r²SCAN by 0.2, apart from two sites in Si₃N₄. Where we compared them, HSE06's gaps of such cells lay from about 1.5 eV under measured ones (SiO₂ and AlN) to about 1 over (Nb₂O₅), so whether a level near an edge is in a real film's gap isn't settled.", "check_against_measurements": "In HSE06, eleven vertical levels in amorphous oxides were 0.9 eV from measured absorption, photoemission and detrapping energies (root mean square), which misses our bar of 0.6, though an absorption also has the attraction that these leave out. The error in a change was 1.2 eV, against 2.1 for predicting none. HSE06's thermodynamic levels in two silicate glasses failed against redox potentials in melts: under 80% of pairs were in order, and changes were worse than predicting none. A melt compensates each charge and these cells don't, and the errors follow the defect's charge, by about 1 eV for each unit.", "warnings": ["Some of these results are doubtful; see the notes after them."], "definitions": "A level is the Fermi level at which two relaxed charges are equal in energy, whatever barrier lies between them. A vertical level keeps the atoms of its first charge, and has no attraction between electron and hole. Each method's edges are its own highest filled and lowest empty levels of the same cell with nothing added. They can be tail states, and they and the film's own traps can lie on the miscoordinated atoms that a fast quench leaves. U is the level at which a charge gains an electron less that at which it loses one. It is given only at sites where every carrier is on or beside the defect, so its mean needn't be the difference of the mean levels. A carrier counts as spread if under about half of it lies in a sphere of 15 atoms' volume. So small a cell can't hold a shallow, hydrogen-like state. A state with no unpaired electron is spin-restricted. Each method has its own state of each charge, which is the lowest that it found, except that one with a spread carrier has to be 0.7 eV lower to count, and one with a carrier trapped elsewhere 0.5 eV. Charges that weren't tried can be lower, as the film itself can trap further carriers. A bond is any contact within 0.45 Å of the covalent radii's sum that no third atom bridges at over 80°. Formation energies have the Fermi level at the method's own valence edge, and exchange atoms with H₂ molecules. They leave out what the glass itself gained, where undoing the defect shows a gain. An atom's spin or share is that in its Voronoi cell.", "charges_tried": ["+1", "0", "−1"], "site": "6 of 6", "place_angstrom": [7.1, 2.6, 2.45], "the_host_cells_atoms_by_number_of_bonds_in_r2scan": {"Al": {"4": 16, "5": 12}, "O": {"2": 30, "3": 40}, "Si": {"4": 14}}, "structure_before_relaxing_made_from_the_r2scan_host": {"lattice_angstrom": [[10.756, -0.027, -0.294], [-0.025, 11.6, -0.233], [-0.302, -0.238, 11.063]], "positions_angstrom": {"Al1": [3.7, 5.44, 9.63], "Al2": [6.23, 11.25, 5.33], "Al3": [1.6, 9.46, 2.93], "Al4": [10.2, 5.68, 7.86], "Al5": [1.47, 8.46, 7.43], "Al6": [0.37, 2.88, 9.09], "Al7": [8.28, 5.24, 5.98], "Al8": [6.31, 8.05, 1.37], "Al9": [2.16, 4.86, 0.36], "Al10": [10.16, 1.67, 4.22], "Al11": [3.55, 9.55, 9.63], "Al12": [0.6, 6.33, 2.18], "Al13": [4.52, 2.44, 5.74], "Al14": [3.62, 1.54, 2.77], "Al15": [4.08, 5.71, 5.46], "Al16": [8.96, 6.62, -0.29], "Al17": [0.92, 7.25, 9.82], "Al18": [1.61, 6.89, 4.69], "Al19": [8.89, 1.44, 1.36], "Al20": [6.4, 11.24, 2.11], "Al21": [2.3, 0.08, 4.79], "Al22": [10.54, 3.34, 0.12], "Al23": [7.59, 9.15, 4.2], "Al24": [10.59, 11.25, 8.12], "Al25": [3.98, 10.25, 1.8], "Al26": [8.38, 6.52, 2.61], "Al27": [1.57, 1.5, 6.78], "Al28": [7.94, 3.71, 8.82], "O29": [10.15, 5.16, 5.93], "O30": [2.06, 5.95, 10.19], "O31": [6.15, 1.55, 5.4], "O32": [7.86, 4.78, 10.47], "O33": [4.34, 1.95, 10.14], "O34": [0.55, 1.34, 8.21], "O35": [8.7, 1.38, 5.02], "O36": [0.85, 1.13, 5.23], "O37": [7.33, 5.46, 1.78], "O38": [0.73, 4.38, 8.18], "O39": [0.91, 10.24, 4.43], "O40": [10.05, 0.82, 2.66], "O41": [5.68, 9.67, 1.6], "O42": [4.01, 2.84, 1.74], "O43": [4.5, 1.97, 7.45], "O44": [2.85, 10.75, 3.15], "O45": [10.93, 9.98, 6.81], "O46": [7.53, 3.79, 5.47], "O47": [6.48, 8.93, 5.52], "O48": [2.91, 9.05, 6.61], "O49": [7.57, 0.45, 1.4], "O50": [0.72, 5.58, 3.87], "O51": [8.55, 4.98, 7.77], "O52": [9.98, 6.33, 9.64], "O53": [4.97, 8.73, 10.13], "O54": [4.62, 10.82, 5.7], "O55": [7.49, 8.03, 2.77], "O56": [8.89, 5.62, 3.96], "O57": [4.78, 0.3, 2.25], "O58": [3.07, 10.34, 0.15], "O59": [0.81, 10.67, 1.45], "O60": [1.17, 3.09, 10.63], "O61": [0.91, 8.56, 0.13], "O62": [3.37, 6.75, 4.04], "O63": [2.13, 3.08, 6.52], "O64": [3.39, 4.72, 8.12], "O65": [10.51, 1.47, 0.44], "O66": [7.72, 6.84, 6.01], "O67": [2.46, 0.01, 6.62], "O68": [9.64, 6.78, 1.37], "O69": [3.65, 4.31, 11.01], "O70": [7.4, 7.72, -0.21], "O71": [4.5, 4.09, 5.25], "O72": [9.25, 9.3, 4.67], "O73": [5.19, 6.23, 9.57], "O74": [7.98, 2.1, 7.43], "O75": [9.51, 3.05, 9.51], "O76": [3.52, 1.48, 4.55], "O77": [1.89, 1.41, 2.39], "O78": [8.84, 3.21, 1.08], "O79": [2.42, 6.11, 1.73], "O80": [3.88, 10.71, 8.41], "O81": [5.09, 6.79, 6.32], "O82": [6.61, 7.99, 8.13], "O83": [2.16, 8.56, 9.12], "O84": [0.73, 8.02, 5.75], "O85": [0.52, 7.11, 8.06], "O86": [2.28, 5.75, 6.07], "O87": [10.27, 3.33, 3.86], "O88": [9.01, 0.02, 8.82], "O89": [6.41, 0.77, 9.01], "O90": [6.9, 10.75, 3.74], "O91": [5.02, 6.96, 1.79], "O92": [0.49, 4.81, 1.18], "O93": [7.39, 11.21, 6.59], "O94": [6.25, 3.36, 8.94], "O95": [0.96, 7.85, 3.17], "O96": [6.31, 3.35, 0.64], "O97": [0.62, 10.74, 9.84], "O98": [3.12, 8.65, 2.15], "Si99": [3.58, 10.49, 6.85], "Si100": [-0.05, 9.46, 5.51], "Si101": [6.43, 7.64, 6.51], "Si102": [3.56, 7.09, 2.4], "Si103": [1.43, 10.06, -0.04], "Si104": [7.59, 4.28, 0.76], "Si105": [5.33, 2.02, 8.82], "Si106": [2.13, 4.52, 7.2], "Si107": [0.58, 0.71, 1.92], "Si108": [10.25, 4.82, 4.34], "Si109": [7.6, 2.24, 5.79], "Si110": [7.7, 0.53, 8.07], "Si111": [5.96, 7.61, 9.55], "Si112": [4.73, 3.16, 0.37], "H113": [7.1, 2.6, 2.45]}}, "gap_in_hse06_ev": 5.57, "gap_in_r2scan_ev": 4.43, "levels": [{"charges": "+1/0", "above_valence_edge_in_hse06_ev": 4.6, "below_conduction_edge_in_hse06_ev": 0.97, "above_valence_edge_in_r2scan_ev": 3.64, "notes_on_hse06": ["Here the spin changes on the atoms beside the H, and hardly on the H itself."]}, {"charges": "0/−1", "above_valence_edge_in_hse06_ev": 2.26, "below_conduction_edge_in_hse06_ev": 3.31, "above_valence_edge_in_r2scan_ev": 1.34, "notes_on_hse06": ["Here the spin changes on the atoms beside the H, and hardly on the H itself."]}, {"charges": "+1/−1", "above_valence_edge_in_hse06_ev": 3.43, "below_conduction_edge_in_hse06_ev": 2.14, "above_valence_edge_in_r2scan_ev": 2.49}], "vertical_levels": [{"from_charge": "0", "to_charge": "+1", "above_valence_edge_in_hse06_ev": 2.02, "below_conduction_edge_in_hse06_ev": 3.54}, {"from_charge": "0", "to_charge": "−1", "above_valence_edge_in_hse06_ev": 6.01, "below_conduction_edge_in_hse06_ev": -0.44, "notes_on_hse06": ["Here it lies within the conduction band."]}], "u_by_charge_in_hse06_ev": {"0": -2.33}, "states_in_hse06": [{"charge": "+1", "unpaired_electrons": 0, "carriers": "on or beside the defect", "lowest_of_the_charges_tried_at_fermi_levels": "below 3.43 eV", "formation_energy_in_hse06_ev": -2.82, "formation_energy_in_r2scan_ev": -1.89, "correction_included_in_hse06_ev": 0.31, "bonds_of_the_added_H": "O at 1.01 Å", "unpaired_electrons_tried_in_either_method": [0], "starts": {"HSE06": 1, "r²SCAN": 15}, "largest_force_ev_per_angstrom": 0.019, "relaxed_positions_of_atoms_that_moved_over_0.15_angstrom": {"O80": [4.1, 10.7, 8.38], "O89": [6.26, 0.65, 8.9], "O93": [7.29, 11.1, 6.55], "H113": [5.9, 0.12, -2.21]}}, {"charge": "0", "unpaired_electrons": 1, "carriers": "on or beside the defect", "formation_energy_in_hse06_ev": 1.78, "formation_energy_in_r2scan_ev": 1.75, "bonds_of_the_added_H": "O at 0.98 Å", "atoms_with_most_spin": [{"atom": "Al19", "spin": 0.47, "from_the_added_atom_angstrom": 2.5, "bonds": "O at 1.83, O at 1.85, O at 1.90, O at 1.99 Å"}, {"atom": "Al20", "spin": 0.13, "from_the_added_atom_angstrom": 2.5, "bonds": "O at 1.76, O at 1.78, O at 1.82, O at 1.85 Å"}], "unpaired_electrons_tried_in_either_method": [1], "starts": {"HSE06": 1, "r²SCAN": 17}, "largest_force_ev_per_angstrom": 0.032, "relaxed_positions_of_atoms_that_moved_over_0.15_angstrom": {"Al19": [8.72, 1.54, 1.64], "O35": [8.79, 1.34, 5.21], "O40": [10.01, 0.7, 2.76], "O49": [7.65, 0.17, 1.01], "O65": [10.4, 1.51, 0.58], "H113": [7.37, 0.11, 0.07]}}, {"charge": "−1", "unpaired_electrons": 0, "lowest_of_the_charges_tried_at_fermi_levels": "above 3.43 eV", "formation_energy_in_hse06_ev": 4.04, "formation_energy_in_r2scan_ev": 3.09, "correction_included_in_hse06_ev": 0.21, "bonds_of_the_added_H": "Al at 1.58 Å", "unpaired_electrons_tried_in_either_method": [0], "starts": {"HSE06": 1, "r²SCAN": 14}, "largest_force_ev_per_angstrom": 0.018, "relaxed_positions_of_atoms_that_moved_over_0.15_angstrom": {"Al19": [8.42, 1.61, 1.91], "Al21": [2.24, 0.2, 4.62], "O35": [8.84, 1.33, 5.25], "O42": [3.88, 2.76, 1.64], "O44": [2.95, 10.58, 3.27], "O49": [7.62, 0.24, 1.33], "O53": [4.98, 8.87, 10.06], "O54": [4.73, 10.82, 5.83], "O65": [10.91, 1.56, 0.45], "O77": [1.88, 1.15, 2.78], "O80": [3.72, 10.8, 8.41], "H113": [7.64, 2.25, 3.12]}}], "notes_on_the_results": {"warnings": ["HSE06 often shares a hole between two O in silica, as at five of our six sites of Al there, where spin resonance finds it on one."]}}